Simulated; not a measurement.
{"formula": "ZnS", "space_group": "P3m1", "property": "infrared spectrum", "method": {"name": "r²SCAN, from the harmonic vibrations at Γ and the Born charges", "program": "dft", "known_error": "In our tests of r²SCAN on 200 measured infrared and Raman lines of 41 crystals, half of the frequencies were within 1.6% and nine in ten within 7%, soft ones worst, but no intensity was compared with a measurement."}, "notes": ["By symmetry, the optical modes are 27A1 + 27E, seen in both Raman and infrared spectra.", "Only a few kinds of bond are examined in naming a mode's motion, so it may also stretch others.", "The lines are at their harmonic, transverse frequencies. Stability away from Γ wasn't calculated. Intensities are areas, averaged over directions and for a mole of the formula as it's written. A relative one has the largest as 100. Brackets give the direction of the field that is absorbed. Only the main shares of the kinetic energy are given.", "The remaining notes are on the crystal's structure and ground state.", "The gap in r²SCAN is typically 20 to 30% too narrow, by our tests."], "structure": {"cell": {"a": 3.809, "c": 43.622}, "sites": [["Zn", "1a", 0, 0, 0], ["Zn", "1a", 0, 0, 0.143], ["Zn", "1a", 0, 0, 0.2861], ["Zn", "1a", 0, 0, 0.5003], ["Zn", "1a", 0, 0, 0.7144], ["Zn", "1b", "1/3", "2/3", 0.0714], ["Zn", "1b", "1/3", "2/3", 0.2145], ["Zn", "1b", "1/3", "2/3", 0.3575], ["Zn", "1b", "1/3", "2/3", 0.6431], ["Zn", "1b", "1/3", "2/3", 0.8572], ["Zn", "1c", "2/3", "1/3", 0.4289], ["Zn", "1c", "2/3", "1/3", 0.5718], ["Zn", "1c", "2/3", "1/3", 0.7858], ["Zn", "1c", "2/3", "1/3", 0.9287], ["S", "1a", 0, 0, 0.0535], ["S", "1a", 0, 0, 0.1966], ["S", "1a", 0, 0, 0.3397], ["S", "1a", 0, 0, 0.5539], ["S", "1a", 0, 0, 0.7679], ["S", "1b", "1/3", "2/3", 0.125], ["S", "1b", "1/3", "2/3", 0.2681], ["S", "1b", "1/3", "2/3", 0.411], ["S", "1b", "1/3", "2/3", 0.6966], ["S", "1b", "1/3", "2/3", 0.9108], ["S", "1c", "2/3", "1/3", 0.4823], ["S", "1c", "2/3", "1/3", 0.6253], ["S", "1c", "2/3", "1/3", 0.8393], ["S", "1c", "2/3", "1/3", 0.9822]], "relaxed_in": "r²SCAN", "starting_structure": "a calculated one from the Materials Project"}, "values": {"infrared_active_lines": 54, "strongest_line_cm-1": 274, "its_intensity_km_per_mol": 291, "total_intensity_km_per_mol": 533, "highest_polar_longitudinal_frequency_cm-1": 343, "lines": [{"frequency_cm-1": 20, "symmetry": "E (⊥ c)", "relative_intensity": 0, "raman_active": true, "kinetic_energy": "Zn 68%, S 32%"}, {"frequency_cm-1": 20, "symmetry": "E (⊥ c)", "relative_intensity": 0, "raman_active": true, "kinetic_energy": "Zn 68%, S 32%"}, {"frequency_cm-1": 38, "symmetry": "E (⊥ c)", "relative_intensity": 0, "raman_active": true, "kinetic_energy": "Zn 69%, S 31%"}, {"frequency_cm-1": 38, "symmetry": "E (⊥ c)", "relative_intensity": 0, "raman_active": true, "kinetic_energy": "Zn 69%, S 31%"}, {"frequency_cm-1": 45, "symmetry": "A1 (∥ c)", "relative_intensity": 0, "raman_active": true, "kinetic_energy": "Zn 68%, S 32%"}, {"frequency_cm-1": 45, "symmetry": "A1 (∥ c)", "relative_intensity": 0, "raman_active": true, "kinetic_energy": "Zn 68%, S 32%"}, {"frequency_cm-1": 52, "symmetry": "E (⊥ c)", "relative_intensity": 0, "raman_active": true, "kinetic_energy": "Zn 71%, S 29%"}, {"frequency_cm-1": 52, "symmetry": "E (⊥ c)", "relative_intensity": 0, "raman_active": true, "kinetic_energy": "Zn 71%, S 29%"}, {"frequency_cm-1": 62, "symmetry": "E (⊥ c)", "relative_intensity": 0, "raman_active": true, "kinetic_energy": "Zn 73%, S 27%"}, {"frequency_cm-1": 62, "symmetry": "E (⊥ c)", "relative_intensity": 0, "raman_active": true, "kinetic_energy": "Zn 73%, S 27%"}, {"frequency_cm-1": 68, "symmetry": "E (⊥ c)", "relative_intensity": 0, "raman_active": true, "kinetic_energy": "Zn 74%, S 26%"}, {"frequency_cm-1": 68, "symmetry": "E (⊥ c)", "relative_intensity": 0, "raman_active": true, "kinetic_energy": "Zn 74%, S 26%"}, {"frequency_cm-1": 71, "symmetry": "E (⊥ c)", "relative_intensity": 0, "raman_active": true, "kinetic_energy": "Zn 75%, S 25%"}, {"frequency_cm-1": 71, "symmetry": "E (⊥ c)", "relative_intensity": 0, "raman_active": true, "kinetic_energy": "Zn 75%, S 25%"}, {"frequency_cm-1": 72, "symmetry": "E (⊥ c)", "relative_intensity": 0, "raman_active": true, "kinetic_energy": "Zn 76%, S 24%"}, {"frequency_cm-1": 88, "symmetry": "A1 (∥ c)", "relative_intensity": 0, "raman_active": true, "kinetic_energy": "Zn 71%, S 29%"}, {"frequency_cm-1": 88, "symmetry": "A1 (∥ c)", "relative_intensity": 0, "raman_active": true, "kinetic_energy": "Zn 71%, S 29%"}, {"frequency_cm-1": 126, "symmetry": "A1 (∥ c)", "relative_intensity": 0, "raman_active": true, "kinetic_energy": "Zn 76%, S 24%"}, {"frequency_cm-1": 126, "symmetry": "A1 (∥ c)", "relative_intensity": 0, "raman_active": true, "kinetic_energy": "Zn 76%, S 24%"}, {"frequency_cm-1": 156, "symmetry": "A1 (∥ c)", "relative_intensity": 0, "raman_active": true, "kinetic_energy": "Zn 83%, S 17%"}, {"frequency_cm-1": 157, "symmetry": "A1 (∥ c)", "relative_intensity": 0, "raman_active": true, "kinetic_energy": "Zn 83%, S 17%"}, {"frequency_cm-1": 179, "symmetry": "A1 (∥ c)", "relative_intensity": 0, "raman_active": true, "kinetic_energy": "Zn 90%"}, {"frequency_cm-1": 179, "symmetry": "A1 (∥ c)", "relative_intensity": 0, "raman_active": true, "kinetic_energy": "Zn 90%"}, {"frequency_cm-1": 192, "symmetry": "A1 (∥ c)", "relative_intensity": 0, "raman_active": true, "kinetic_energy": "Zn 95%"}, {"frequency_cm-1": 192, "symmetry": "A1 (∥ c)", "relative_intensity": 0, "raman_active": true, "kinetic_energy": "Zn 95%"}, {"frequency_cm-1": 196, "symmetry": "A1 (∥ c)", "relative_intensity": 0, "raman_active": true, "kinetic_energy": "Zn 97%"}, {"frequency_cm-1": 272, "symmetry": "A1 (∥ c)", "relative_intensity": 63, "raman_active": true, "kinetic_energy": "S 67%, Zn 33%", "motion": "stretches Zn–S"}, {"frequency_cm-1": 274, "symmetry": "E (⊥ c)", "relative_intensity": 100, "raman_active": true, "kinetic_energy": "S 67%, Zn 33%", "motion": "stretches Zn–S"}, {"frequency_cm-1": 274, "symmetry": "E (⊥ c)", "relative_intensity": 0, "raman_active": true, "kinetic_energy": "S 68%, Zn 32%", "motion": "stretches Zn–S"}, {"frequency_cm-1": 275, "symmetry": "E (⊥ c)", "relative_intensity": 17, "raman_active": true, "kinetic_energy": "S 68%, Zn 32%", "motion": "stretches Zn–S"}, {"frequency_cm-1": 275, "symmetry": "E (⊥ c)", "relative_intensity": 2, "raman_active": true, "kinetic_energy": "S 69%, Zn 31%", "motion": "stretches Zn–S"}, {"frequency_cm-1": 276, "symmetry": "E (⊥ c)", "relative_intensity": 0, "raman_active": true, "kinetic_energy": "S 69%, Zn 31%", "motion": "stretches Zn–S"}, {"frequency_cm-1": 277, "symmetry": "E (⊥ c)", "relative_intensity": 0, "raman_active": true, "kinetic_energy": "S 71%, Zn 29%", "motion": "stretches Zn–S"}, {"frequency_cm-1": 279, "symmetry": "E (⊥ c)", "relative_intensity": 0, "raman_active": true, "kinetic_energy": "S 71%, Zn 29%", "motion": "stretches Zn–S"}, {"frequency_cm-1": 280, "symmetry": "E (⊥ c)", "relative_intensity": 0, "raman_active": true, "kinetic_energy": "S 73%, Zn 27%", "motion": "stretches Zn–S"}, {"frequency_cm-1": 280, "symmetry": "E (⊥ c)", "relative_intensity": 0, "raman_active": true, "kinetic_energy": "S 73%, Zn 27%", "motion": "stretches Zn–S"}, {"frequency_cm-1": 281, "symmetry": "E (⊥ c)", "relative_intensity": 0, "raman_active": true, "kinetic_energy": "S 74%, Zn 26%", "motion": "stretches Zn–S"}, {"frequency_cm-1": 285, "symmetry": "E (⊥ c)", "relative_intensity": 0, "raman_active": true, "kinetic_energy": "S 74%, Zn 26%", "motion": "stretches Zn–S"}, {"frequency_cm-1": 286, "symmetry": "E (⊥ c)", "relative_intensity": 0, "raman_active": true, "kinetic_energy": "S 75%, Zn 25%", "motion": "stretches Zn–S"}, {"frequency_cm-1": 286, "symmetry": "E (⊥ c)", "relative_intensity": 0, "raman_active": true, "kinetic_energy": "S 75%, Zn 25%", "motion": "stretches Zn–S"}, {"frequency_cm-1": 288, "symmetry": "E (⊥ c)", "relative_intensity": 0, "raman_active": true, "kinetic_energy": "S 75%, Zn 25%", "motion": "stretches Zn–S"}, {"frequency_cm-1": 338, "symmetry": "A1 (∥ c)", "relative_intensity": 0, "raman_active": true, "kinetic_energy": "S 94%", "motion": "stretches Zn–S"}, {"frequency_cm-1": 338, "symmetry": "A1 (∥ c)", "relative_intensity": 0, "raman_active": true, "kinetic_energy": "S 93%", "motion": "stretches Zn–S"}, {"frequency_cm-1": 338, "symmetry": "A1 (∥ c)", "relative_intensity": 0, "raman_active": true, "kinetic_energy": "S 92%", "motion": "stretches Zn–S"}, {"frequency_cm-1": 338, "symmetry": "A1 (∥ c)", "relative_intensity": 0, "raman_active": true, "kinetic_energy": "S 88%", "motion": "stretches Zn–S"}, {"frequency_cm-1": 339, "symmetry": "A1 (∥ c)", "relative_intensity": 0, "raman_active": true, "kinetic_energy": "S 89%", "motion": "stretches Zn–S"}, {"frequency_cm-1": 339, "symmetry": "A1 (∥ c)", "relative_intensity": 0, "raman_active": true, "kinetic_energy": "S 85%", "motion": "stretches Zn–S"}, {"frequency_cm-1": 339, "symmetry": "A1 (∥ c)", "relative_intensity": 0, "raman_active": true, "kinetic_energy": "S 88%", "motion": "stretches Zn–S"}, {"frequency_cm-1": 340, "symmetry": "A1 (∥ c)", "relative_intensity": 0, "raman_active": true, "kinetic_energy": "S 76%, Zn 24%", "motion": "stretches Zn–S"}, {"frequency_cm-1": 340, "symmetry": "A1 (∥ c)", "relative_intensity": 0, "raman_active": true, "kinetic_energy": "S 77%, Zn 23%", "motion": "stretches Zn–S"}, {"frequency_cm-1": 341, "symmetry": "A1 (∥ c)", "relative_intensity": 0, "raman_active": true, "kinetic_energy": "S 71%, Zn 29%", "motion": "stretches Zn–S"}, {"frequency_cm-1": 342, "symmetry": "A1 (∥ c)", "relative_intensity": 0, "raman_active": true, "kinetic_energy": "S 72%, Zn 28%", "motion": "stretches Zn–S"}, {"frequency_cm-1": 342, "symmetry": "A1 (∥ c)", "relative_intensity": 0, "raman_active": true, "kinetic_energy": "S 69%, Zn 31%", "motion": "stretches Zn–S"}, {"frequency_cm-1": 342, "symmetry": "A1 (∥ c)", "relative_intensity": 0, "raman_active": true, "kinetic_energy": "S 69%, Zn 31%", "motion": "stretches Zn–S"}]}, "measured": ["Measured on ZnS (zincblende, F-43m): zone-centre LO phonon 352 cm⁻¹ (298 K).", "Measured on ZnS (phase not stated): zone-centre LO phonon 44 meV.", "Measured on ZnS (zincblende, F-43m): zone-centre LO phonon 350.5 cm⁻¹."], "ground_state": {"method": "r²SCAN", "program": "dft", "energy_above_hull_meV_per_atom": 0, "magnetic_order": "none"}, "notes_on_the_results": {"notes": ["The Born charges, as means over directions and each element's atoms, are 1.98 for Zn and −1.98 for S."]}, "run_times": {"this_property": ["r²SCAN DFPT Γ-point phonons, permittivity and Born charges with their ground state (28 atoms, 49 k-points, further k-points of its own for the field's response): 1.7 min on 16 vCPUs (AMD EPYC)."]}}